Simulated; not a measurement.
{"material": "amorphous Sc₀.₉Ba₀.₁O₁.₄₅ on 4H-SiC", "family": "amorphous insulators on GaN and silicon carbide", "design": {"channel": "4H-SiC", "host": "Sc", "guest": "Ba", "share": 0.1, "nitrogen": 0}, "what": "one cell of amorphous Sc₀.₉Ba₀.₁O₁.₄₅", "formula": "Ba4Sc38O61", "method": "Quenched from the melt with the learned potential PET-MAD, which also gave the vibrations, and relaxed with its cell in r²SCAN (our DFT code). The gap with vibrations is from one snapshot, so its difference from the gap at rest is noisy. A gap is at Γ. It passes over one filled level for every 20 anions, and up to as many empty ones that are spread over fewer than ten atoms. Our DFT code is version 0.2.0, and VASP is version 6.6.1, in our patched build r10. PET-MAD gives forces in two ways, as the gradient of its energy and by a quicker direct prediction, which needn't agree with it. This cell was quenched with the gradient, and the glasses in the method's own check against measurements with the direct forces. The optical permittivity is from r²SCAN in VASP.", "check_against_measurements": {"summary": "Barriers for holes were compared with 18 photoemission values from three groups, mostly of simple oxides on GaN. A change of insulator within one group's values was 0.63 eV off, against 1.03 eV for predicting no change, but among the metal oxides alone it was hardly better than predicting no change. Barriers for electrons failed the same check (1.6 eV off, no better than no change), and oxynitrides, the interface's own dipole and the other properties are unchecked.", "properties": {"barrier for holes": {"bar": "missed, with an error in a change of 0.63 eV, where 0.5 was allowed and predicting no change gives 1.03", "least_change_taken_as_resolved": "0.65 eV"}}, "failed": {"barrier for electrons": "an error in a change of 1.63 eV, against a bar of 0.50 and 1.60 for predicting no change"}}, "known_limit": "Against 12 measured cases on GaN and SiC, ten of this method's conduction edges were within about 0.8 eV, as often high as low. MgO's was about 3 eV too low, and that of an oxide of Al and Ti 1.5 eV too high. So a change in the barrier for electrons between insulators was no better than predicting none.", "caveats": ["By our own rule, a cell is partly crystallised if its cations' strongest Bragg peak is over half a perfect crystal's. Glassy ones have 0.15 to 0.4 of it, and some lie between.", "The hybrid's gaps of these glasses can miss those of real films by about 2 eV either way. Silica's is 9.9 eV against a measured 8.9 (Afanas'ev and Stesmans, 2000), and MgO's barriers on GaN are 2.3 eV for holes and 0.1 for electrons, against a measured 1.2 and 2.8 (Supardan and colleagues, 2019)."], "quench_ps": 14.1, "partly_crystallised": false, "density_g_cm3": 3.919, "optical_permittivity_zz": 4.023, "gap_ev": {"r2scan": 4.238, "hse06": 5.38, "dielectric_dependent_pbe0": 6.12, "dielectric_dependent_pbe0_with_vibrations": 5.886}, "cations": {"Ba": {"anions_around": 6.5, "median_bond_angstrom": 2.869}, "Sc": {"anions_around": 5.895, "median_bond_angstrom": 2.104}}, "largest_force_left_ev_angstrom": 0.055, "structure_from_learned_potential": {"lattice_angstrom": [[11.12, 0.0, 0.0], [0.0, 11.12, 0.0], [0.0, 0.0, 11.12]], "sites_fractional": [["O", 0.8814, 0.5353, 0.2676], ["Sc", 0.0975, 0.4228, 0.4569], ["Sc", 0.6106, 0.0265, 0.9168], ["Sc", 0.0752, 0.6435, 0.6218], ["O", 0.4347, 0.0529, 0.6178], ["O", 0.26, 0.8619, 0.3247], ["Sc", 0.2524, 0.6782, 0.8908], ["Sc", 0.6361, 0.8388, 0.2421], ["Sc", 0.3979, 0.1028, 0.1254], ["Sc", 0.6622, 0.3063, 0.0433], ["O", 0.2669, 0.2796, 0.6522], ["O", 0.0379, 0.7823, 0.2409], ["Sc", 0.9816, 0.6198, 0.924], ["Sc", 0.9171, 0.3674, 0.1854], ["O", 0.9733, 0.0784, 0.7026], ["O", 0.607, 0.6843, 0.1034], ["O", 0.6522, 0.1574, 0.4181], ["O", 0.2929, 0.2994, 0.8847], ["Sc", 0.6371, 0.3189, 0.7433], ["O", 0.4099, 0.4726, 0.136], ["Sc", 0.3777, 0.1788, 0.7644], ["Ba", 0.0247, 0.9098, 0.8401], ["O", 0.8057, 0.2479, 0.9077], ["O", 0.9302, 0.7303, 0.7128], ["O", 0.4071, 0.8308, 0.5278], ["Sc", 0.099, 0.8963, 0.4092], ["O", 0.2088, 0.5046, 0.595], ["Sc", 0.4016, 0.4067, 0.9658], ["O", 0.7969, 0.9999, 0.9019], ["Sc", 0.77, 0.6107, 0.1303], ["O", 0.8749, 0.4952, 0.8516], ["O", 0.5158, 0.8948, 0.8334], ["Sc", 0.8059, 0.7969, 0.5997], ["O", 0.433, 0.0908, 0.9473], ["O", 0.6972, 0.4759, 0.6807], ["O", 0.1737, 0.0312, 0.5243], ["O", 0.0802, 0.0582, 0.301], ["Sc", 0.0896, 0.568, 0.2188], ["O", 0.018, 0.489, 0.0508], ["Sc", 0.5579, 0.7184, 0.4871], ["O", 0.6098, 0.8905, 0.4156], ["Sc", 0.115, 0.171, 0.6568], ["Sc", 0.2039, 0.8133, 0.1448], ["O", 0.3529, 0.5335, 0.8553], ["Sc", 0.3864, 0.3415, 0.2627], ["O", 0.3814, 0.1101, 0.3763], ["Ba", 0.8707, 0.0915, 0.4578], ["O", 0.4771, 0.7422, 0.3035], ["O", 0.0693, 0.3977, 0.2778], ["Ba", 0.6397, 0.6373, 0.8405], ["O", 0.955, 0.5104, 0.554], ["O", 0.513, 0.9813, 0.2033], ["Sc", 0.2857, 0.6927, 0.4172], ["O", 0.4922, 0.3057, 0.6424], ["O", 0.6631, 0.1272, 0.0535], ["O", 0.5138, 0.247, 0.1672], ["O", 0.7437, 0.6632, 0.4712], ["O", 0.2451, 0.0524, 0.7725], ["O", 0.1, 0.6109, 0.4017], ["Sc", 0.4986, 0.1842, 0.4952], ["O", 0.2647, 0.3509, 0.4053], ["O", 0.9936, 0.2318, 0.0678], ["O", 0.6269, 0.7649, 0.6504], ["O", 0.6132, 0.1253, 0.7699], ["O", 0.7914, 0.2646, 0.6442], ["Sc", 0.6515, 0.1188, 0.241], ["Sc", 0.4333, 0.6538, 0.1516], ["Sc", 0.8068, 0.1109, 0.7528], ["Sc", 0.3716, 0.4198, 0.538], ["O", 0.9312, 0.8424, 0.468], ["O", 0.2553, 0.646, 0.2221], ["Sc", 0.2003, 0.1679, 0.3903], ["Sc", 0.2075, 0.4187, 0.7647], ["O", 0.8571, 0.7205, 0.0141], ["Sc", 0.5746, 0.9402, 0.6606], ["O", 0.0598, 0.2452, 0.4971], ["Sc", 0.3475, 0.9311, 0.91], ["O", 0.7924, 0.7499, 0.2484], ["O", 0.3539, 0.7673, 0.0254], ["Sc", 0.846, 0.1054, 0.0475], ["Sc", 0.9566, 0.3491, 0.9279], ["O", 0.0429, 0.3298, 0.7684], ["Sc", 0.2826, 0.9224, 0.6295], ["O", 0.5675, 0.3761, 0.907], ["O", 0.7543, 0.9695, 0.6383], ["O", 0.1176, 0.5871, 0.7987], ["O", 0.7724, 0.9767, 0.194], ["O", 0.2496, 0.9856, 0.0723], ["O", 0.2628, 0.8206, 0.7887], ["Sc", 0.4278, 0.9306, 0.3711], ["O", 0.4926, 0.3525, 0.4083], ["O", 0.1728, 0.7843, 0.5475], ["O", 0.7694, 0.4379, 0.0835], ["Sc", 0.8997, 0.6796, 0.3787], ["Sc", 0.9034, 0.8514, 0.1403], ["Ba", 0.707, 0.4204, 0.4436], ["O", 0.114, 0.7315, 0.0024], ["O", 0.7956, 0.2355, 0.219], ["O", 0.9918, 0.9886, 0.0615], ["Sc", 0.116, 0.1072, 0.1313], ["O", 0.2619, 0.2083, 0.193], ["O", 0.4257, 0.5859, 0.486], ["Sc", 0.8752, 0.4254, 0.6873]]}, "structure_after_r2scan": {"lattice_angstrom": [[11.157, -0.084, -0.004], [-0.084, 11.098, 0.047], [-0.004, 0.047, 11.066]], "sites_fractional": [["O", 0.8805, 0.5369, 0.2682], ["Sc", 0.0992, 0.424, 0.455], ["Sc", 0.6082, 0.0252, 0.9165], ["Sc", 0.0765, 0.6432, 0.6217], ["O", 0.4331, 0.0534, 0.6177], ["O", 0.2622, 0.8621, 0.3256], ["Sc", 0.2528, 0.6771, 0.8929], ["Sc", 0.6367, 0.8394, 0.2423], ["Sc", 0.3961, 0.1025, 0.1272], ["Sc", 0.6648, 0.3062, 0.0417], ["O", 0.2669, 0.2808, 0.6517], ["O", 0.0395, 0.7833, 0.2415], ["Sc", 0.9804, 0.62, 0.922], ["Sc", 0.9164, 0.3721, 0.1834], ["O", 0.9724, 0.0763, 0.7027], ["O", 0.6072, 0.6885, 0.1072], ["O", 0.6507, 0.1575, 0.418], ["O", 0.2936, 0.2987, 0.884], ["Sc", 0.6384, 0.3154, 0.7421], ["O", 0.412, 0.4742, 0.135], ["Sc", 0.3773, 0.1792, 0.7638], ["Ba", 0.0258, 0.9095, 0.8416], ["O", 0.8044, 0.2488, 0.9075], ["O", 0.9314, 0.7281, 0.7153], ["O", 0.4118, 0.8324, 0.5328], ["Sc", 0.1004, 0.8952, 0.4095], ["O", 0.2093, 0.5055, 0.5945], ["Sc", 0.4043, 0.4054, 0.9658], ["O", 0.7938, 0.9989, 0.9026], ["Sc", 0.7686, 0.6139, 0.1329], ["O", 0.8752, 0.4938, 0.849], ["O", 0.5104, 0.8959, 0.8319], ["Sc", 0.8057, 0.7957, 0.6022], ["O", 0.433, 0.0918, 0.9477], ["O", 0.7004, 0.4725, 0.6767], ["O", 0.1741, 0.0316, 0.5244], ["O", 0.0805, 0.0575, 0.3002], ["Sc", 0.0886, 0.574, 0.2158], ["O", 0.0144, 0.4885, 0.0502], ["Sc", 0.5582, 0.7165, 0.4894], ["O", 0.6112, 0.8891, 0.4166], ["Sc", 0.1146, 0.1705, 0.657], ["Sc", 0.2062, 0.8147, 0.1462], ["O", 0.3531, 0.534, 0.8577], ["Sc", 0.3868, 0.3415, 0.2613], ["O", 0.3816, 0.1106, 0.3735], ["Ba", 0.8693, 0.0895, 0.4554], ["O", 0.4763, 0.7424, 0.3062], ["O", 0.0686, 0.4025, 0.2763], ["Ba", 0.6452, 0.6276, 0.8409], ["O", 0.9557, 0.5111, 0.5509], ["O", 0.513, 0.9813, 0.2039], ["Sc", 0.2857, 0.6909, 0.4175], ["O", 0.4916, 0.3042, 0.6428], ["O", 0.6618, 0.1259, 0.0528], ["O", 0.5134, 0.247, 0.1653], ["O", 0.7432, 0.6629, 0.4736], ["O", 0.2432, 0.0524, 0.7719], ["O", 0.1012, 0.6136, 0.4017], ["Sc", 0.4982, 0.1843, 0.4944], ["O", 0.2648, 0.3513, 0.4041], ["O", 0.9912, 0.2328, 0.0693], ["O", 0.6276, 0.7624, 0.6538], ["O", 0.6142, 0.1242, 0.7687], ["O", 0.7925, 0.2616, 0.6423], ["Sc", 0.6495, 0.1196, 0.2401], ["Sc", 0.4328, 0.6556, 0.1523], ["Sc", 0.8056, 0.1075, 0.7509], ["Sc", 0.3719, 0.418, 0.5382], ["O", 0.9334, 0.8406, 0.4706], ["O", 0.2568, 0.6462, 0.2241], ["Sc", 0.2002, 0.1678, 0.39], ["Sc", 0.2084, 0.4192, 0.7654], ["O", 0.8594, 0.7213, 0.0155], ["Sc", 0.5717, 0.937, 0.659], ["O", 0.0606, 0.245, 0.4957], ["Sc", 0.3457, 0.9322, 0.9106], ["O", 0.7932, 0.752, 0.2518], ["O", 0.3532, 0.7703, 0.0266], ["Sc", 0.844, 0.1049, 0.0477], ["Sc", 0.9567, 0.3489, 0.9268], ["O", 0.0437, 0.3283, 0.7679], ["Sc", 0.2827, 0.9224, 0.6304], ["O", 0.569, 0.3764, 0.9046], ["O", 0.7525, 0.9683, 0.6365], ["O", 0.1184, 0.5853, 0.7997], ["O", 0.7736, 0.9795, 0.195], ["O", 0.2477, 0.9867, 0.0725], ["O", 0.2582, 0.8212, 0.7905], ["Sc", 0.4301, 0.9301, 0.3723], ["O", 0.4925, 0.3535, 0.4081], ["O", 0.1751, 0.7847, 0.5476], ["O", 0.7679, 0.4431, 0.0806], ["Sc", 0.8993, 0.6781, 0.3821], ["Sc", 0.9041, 0.8529, 0.1427], ["Ba", 0.7085, 0.4185, 0.4393], ["O", 0.1158, 0.7246, 0.0078], ["O", 0.7906, 0.2407, 0.2149], ["O", 0.991, 0.9902, 0.0601], ["Sc", 0.115, 0.1097, 0.1297], ["O", 0.2615, 0.2101, 0.1914], ["O", 0.4241, 0.5861, 0.487], ["Sc", 0.8765, 0.4221, 0.6844]]}, "run_times": ["r²SCAN and HSE06 on the channel's crystal in our DFT code (8 atoms): 8 s on 16 vCPUs (Intel Xeon).", "melt and quench of the insulator on the channel with PET-MAD, 10 runs (278 atoms): 634 to 1,672 s each on 16 vCPUs (AMD EPYC, Intel Xeon).", "r²SCAN relaxation of the stack in our DFT code, 10 runs (374 atoms): 178 to 445 s each on 16 vCPUs (AMD EPYC, Intel Xeon).", "melt, quench and vibrations of the glass with PET-MAD, on its energy's gradient, 6 runs (103 atoms): 3,689 to 4,053 s each on 4 vCPUs (AMD EPYC).", "r²SCAN relaxation of the glass in our DFT code, 6 runs (103 atoms): 90 to 482 s each on 16 vCPUs (AMD EPYC, Intel Xeon).", "levels of the glass in our DFT code, once with HSE06 and twice with dielectric-dependent PBE0, 6 runs (103 atoms): 260 to 535 s each on 16 vCPUs (AMD EPYC, Intel Xeon)."]}